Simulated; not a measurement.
{"formula": "C14H7ClN4O5", "space_group": "P-1", "property": "spin–orbit splittings at the band edges", "method": {"name": "r²SCAN with spin–orbit coupling", "program": "dft", "known_error": "In our tests on 11 semiconductors with no atom heavier than tellurium, r²SCAN's split-off energies were typically 5% under the measured ones (in Carrier and Wei, arXiv:cond-mat/0403409), while its gaps are usually too narrow, and its spin splittings have had only one test against measurement (Sakano et al., arXiv:1205.3005)."}, "notes": ["The bands, and so the gap, were made self-consistent with spin–orbit coupling, with no atom moved.", "The crystal has an inversion, which with time reversal keeps every level twofold, so no band's spins are split.", "Coordinates of k are in the reciprocal axes of the conventional cell.", "The remaining notes are on the crystal's structure and ground state.", "In a crystal of molecules, the gap in r²SCAN+rVV10 was typically 35 to 45% narrower than by G₀W₀ in our tests."], "values": {"r²SCAN_gap_without_the_coupling_eV": 2.47, "r²SCAN_gap_with_the_coupling_eV": 2.47, "valence_top_at": "zone-boundary point k = (0, 0.5, 0.5)", "conduction_bottom_at": "near k = (0.08, 0.38, −0.25)", "valence_spin_splitting_meV": 0, "valence_spin_splitting_coefficient_α_eV_Å": 0, "conduction_spin_splitting_meV": 0, "conduction_spin_splitting_coefficient_α_eV_Å": 0}, "structure": {"cell": {"a": 7.175, "b": 7.712, "c": 12.772, "alpha": 87.77, "beta": 89.21, "gamma": 66.65}, "sites": [["C", "2i", 0.0649, 0.2608, 0.4692], ["C", "2i", 0.0954, 0.2187, 0.3614], ["C", "2i", 0.101, 0.3527, 0.2871], ["C", "2i", 0.1177, 0.0391, 0.3298], ["C", "2i", 0.1371, 0.3045, 0.1829], ["C", "2i", 0.1537, 0.9924, 0.2265], ["C", "2i", 0.1708, 0.121, 0.15], ["C", "2i", 0.3091, 0.8874, 0.0132], ["C", "2i", 0.3331, 0.0148, 0.8282], ["C", "2i", 0.3334, 0.8703, 0.8976], ["C", "2i", 0.364, 0.9848, 0.7217], ["C", "2i", 0.3666, 0.6936, 0.8593], ["C", "2i", 0.3982, 0.809, 0.6831], ["C", "2i", 0.4002, 0.6646, 0.7535], ["H", "2i", 0.0781, 0.4936, 0.3094], ["H", "2i", 0.1056, 0.9358, 0.3862], ["H", "2i", 0.1688, 0.8545, 0.2035], ["H", "2i", 0.1854, 0.1785, -0.0058], ["H", "2i", 0.3131, 0.1529, 0.8546], ["H", "2i", 0.3598, 0.099, 0.6687], ["H", "2i", 0.371, 0.5784, 0.912], ["O", "2i", 0.0638, 0.617, 0.14], ["O", "2i", 0.2046, 0.4136, 0.0212], ["O", "2i", 0.3274, 0.4009, 0.7488], ["O", "2i", 0.374, 0.7486, 0.0723], ["O", "2i", 0.4109, 0.5985, 0.3383], ["N", "2i", 0.0414, 0.2883, 0.5577], ["N", "2i", 0.1356, 0.4546, 0.1103], ["N", "2i", 0.2103, 0.07, 0.0469], ["N", "2i", 0.4418, 0.4747, 0.7181], ["Cl", "2i", 0.4243, 0.7767, 0.5505]], "relaxed_in": "r²SCAN+rVV10", "starting_structure": "a measured one from the Crystallography Open Database"}, "ground_state": {"method": "r²SCAN+rVV10", "program": "dft", "energy_above_hull_meV_per_atom": 471, "magnetic_order": "none"}, "notes_on_the_results": {"notes": ["Without the coupling, neither edge is a threefold level that lies clear of the other bands, so no split-off energy is given.", "The remaining notes are on the crystal's structure and ground state.", "Its volume ends 7% smaller than in the measured structure from which it began. The calculation leaves out thermal and zero-point expansion."]}, "run_times": {"this_property": ["r²SCAN single point, 2 runs (62 atoms): 13 s (18 k-points) and 1.9 min (80 k-points) on 16 vCPUs (Intel Xeon).", "r²SCAN single point with band energies, 2 runs (62 atoms, 18 k-points): 14 s (bands at 69 k-points) and 71 s (bands at 96 k-points) on 16 vCPUs.", "r²SCAN+SOC single point with band energies (62 atoms, 18 k-points, with a search for the band edges over many further k-points): 60 s on 16 vCPUs (Intel Xeon).", "Together these used 72 vCPU-minutes."]}}